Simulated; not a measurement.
{"formula": "ZnInON", "space_group": "Pmc2_1", "property": "Pockels effect", "method": {"name": "r²SCAN perturbation theory for χ⁽²⁾, the Raman tensors, the Born charges and the vibrations at Γ, in a clamped cell at 0 K and at low optical frequency", "program": "The DFT code, with our own scripts for combining those by Veithen, Gonze and Ghosez's formula", "known_error": "The error of these figures isn't known, since our tests against measurement counted no such run."}, "notes": ["r²SCAN can make the gap of an oxide of Zn far too narrow and the electrons' response too large, as in our tests it made ZnO's d₃₃ three times what Zu et al. (arXiv:2304.14532) measured.", "The remaining notes are on the crystal's structure and ground state.", "The gap of an oxide of Zn, Cd, In or tetravalent Sn in r²SCAN is often half the real one."], "caution": "Some of these results are doubtful; see the notes after them.", "values": {"largest_r_pm_per_V": null, "largest_n3r_pm_per_V": null, "largest_n3r_over_the_permittivity_along_the_field_pm_per_V": null}, "structure": {"cell": {"a": 3.48, "b": 5.803, "c": 5.474}, "sites": [["Zn", "2a", 0, 0.1532, 0], ["In", "2b", 0.5, 0.3176, 0.4899], ["O", "2b", 0.5, 0.3267, 0.8824], ["N", "2a", 0, 0.1616, 0.3601]], "relaxed_in": "r²SCAN", "starting_structure": "a calculated one from the Open Quantum Materials Database"}, "ground_state": {"method": "r²SCAN", "program": "dft", "energy_above_hull_meV_per_atom": 58, "magnetic_order": "none"}, "notes_on_the_results": {"notes": ["This run failed a check, so its figures are only in these notes, as calculated, and aren't given as values. In r²SCAN the least direct gap is only 0.49 eV, under our limit of 0.7 eV, below which a response of third order depends strongly on the gap, and may not be converged.", "The electrons' response keeps r²SCAN's own gap, which is about 0.5 eV on its k-mesh, though a mesh can miss the band edges. The cell is clamped, as above its acoustic resonances, so the part that a piezoelectric strain adds is left out.", "r in pm/V, with its electrons' and its ions' parts in brackets, and x, y and z along a, b and c: r₄₂ = −4.78 (−3.32, −1.46), r₂₃ = −3.92 (−3.49, −0.43), r₃₃ = +2.63 (+2.24, +0.39), r₁₃ = −1.09 (−1.05, −0.04), r₅₁ = +0.32 (−0.95, +1.27), and symmetry gives the rest.", "The largest coefficient for any polarisation of the light and direction of the field is 4.86 pm/V, for light polarised at θ = 50° from z and φ = 90° from x, and a field at θ = 75° from z and φ = 90° from x. The clamped permittivity along that field is 12.5.", "Of that coefficient, taken as positive, the electrons give +3.45 pm/V and the ions +1.42. The ions' largest parts come from the vibrations at 449 cm⁻¹ (+0.61 pm/V, with its kinetic energy 80% on O and 12% on N) and 119 cm⁻¹ (+0.52 pm/V, with 57% on In and 35% on Zn).", "The electrons' refractive index n at low frequency is 2.569 for light polarised along a, 2.634 along b and 2.701 along c. A field E changes the refractive index n by −n³rE/2.", "The product n³r reaches 91.7 pm/V, for about the same light and field as r.", "The ratio of n³r to the clamped permittivity along the field reaches 7.33 pm/V, for about the same light and field as r."]}, "run_times": {"this_property": ["r²SCAN DFPT Raman tensors and χ⁽²⁾ with their ground state (8 atoms, 140 k-points, 1,170-point k-mesh for the density and further k-points of its own for the field's response): 7.0 min on 16 vCPUs (Intel Xeon).", "r²SCAN DFPT Γ-point phonons, permittivity and Born charges with their ground state (8 atoms, 350 k-points, further k-points of its own for the field's response): 97 s on 16 vCPUs (Intel Xeon).", "Together these used 2.3 vCPU-hours."]}}